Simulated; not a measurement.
{"formula": "MgSiO3", "space_group": "Pbca", "property": "electric field gradients and quadrupole couplings", "method": {"name": "r²SCAN", "program": "dft", "known_error": "In our tests on 74 crystals, 83 quadrupole couplings of various elements lay typically 10% from the measured ones, and within 25% four times in five, though small ones can be far off."}, "notes": ["The gradients are for atoms at rest. Vzz is the tensor's principal value of largest size. A coupling is the size of eQVzz/h, for the isotope's tabulated quadrupole moment Q (Stone, IAEA, INDC(NDS)-0833, 2021). A site's number counts its element's sites in the structure's order.", "The remaining notes are on the crystal's structure and ground state.", "The gap in r²SCAN is typically 20 to 30% too narrow, by our tests."], "caution": "Some of these results are doubtful; see the notes after them.", "structure": {"cell": {"a": 5.174, "b": 18.238, "c": 8.811}, "sites": [["Mg", "8c", 0.1359, 0.1241, 0.1543], ["Mg", "8c", 0.143, 0.1232, 0.5128], ["Si", "8c", 0.0497, 0.7284, 0.6582], ["Si", "8c", 0.2004, 0.0265, 0.8373], ["O", "8c", 0.0327, 0.6833, 0.1596], ["O", "8c", 0.0412, 0.6889, 0.4973], ["O", "8c", 0.1062, 0.5525, 0.6939], ["O", "8c", 0.1674, 0.1969, 0.7213], ["O", "8c", 0.1882, 0.5674, 0.9827], ["O", "8c", 0.1987, 0.5623, 0.3402]], "relaxed_in": "r²SCAN", "starting_structure": "a measured one from the Crystallography Open Database"}, "values": {"sites": {"Mg1": {"Vzz_1e21_V_per_m2": 0.54, "asymmetry": 0.85, "Vzz_axis": "at 56° to its shortest bond (to O)", "isotope": "25Mg", "quadrupole_coupling_size_MHz": 2.59, "highest_NQR_line_MHz": 0.702}, "Mg2": {"Vzz_1e21_V_per_m2": -2.68, "asymmetry": 0.24, "Vzz_axis": "towards a neighbouring O", "isotope": "25Mg", "quadrupole_coupling_size_MHz": 12.9, "highest_NQR_line_MHz": 3.83}, "Si1": {"Vzz_1e21_V_per_m2": -3.85, "asymmetry": 0.6}, "Si2": {"Vzz_1e21_V_per_m2": -4.21, "asymmetry": 0.19}, "O1": {"Vzz_1e21_V_per_m2": 5.17, "asymmetry": 0.22, "isotope": "17O", "quadrupole_coupling_size_MHz": 3.2, "highest_NQR_line_MHz": 0.951}, "O2": {"Vzz_1e21_V_per_m2": 5.18, "asymmetry": 0.3, "isotope": "17O", "quadrupole_coupling_size_MHz": 3.2, "highest_NQR_line_MHz": 0.944}, "O3": {"Vzz_1e21_V_per_m2": 8.36, "asymmetry": 0.83, "isotope": "17O", "quadrupole_coupling_size_MHz": 5.18, "highest_NQR_line_MHz": 1.41}, "O4": {"Vzz_1e21_V_per_m2": 7.28, "asymmetry": 0.8, "isotope": "17O", "quadrupole_coupling_size_MHz": 4.51, "highest_NQR_line_MHz": 1.23}, "O5": {"Vzz_1e21_V_per_m2": 5.12, "asymmetry": 0.58, "isotope": "17O", "quadrupole_coupling_size_MHz": 3.17, "highest_NQR_line_MHz": 0.899}, "O6": {"Vzz_1e21_V_per_m2": 5.03, "asymmetry": 0.29, "isotope": "17O", "quadrupole_coupling_size_MHz": 3.11, "highest_NQR_line_MHz": 0.918}}}, "ground_state": {"method": "r²SCAN", "program": "dft", "energy_above_hull_meV_per_atom": 0, "magnetic_order": "none"}, "notes_on_the_results": {"notes": ["Where the asymmetry is near 1, Vzz's sign and axis say little."]}, "run_times": {"this_property": ["r²SCAN single point with electric field gradients (80 atoms, 48 k-points): 24 s on 16 vCPUs (AMD EPYC)."]}}